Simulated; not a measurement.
{"material": "amorphous SiO₂/largely crystalline HfO₂ with an oxide layer of Ho, at 10.9×10¹⁴ cations/cm²", "family": "thinner and thicker dipole layers between amorphous silica and largely crystalline hafnia", "design": {"dopant": "Ho", "codopant": null, "share": 50, "cations": 12}, "added_cations_1e14_per_cm2": {"Ho": 10.88}, "method": "Learned potentials made this structure. NEP89 quenched the two films, and PET-MAD relaxed them, and then, with every mass set to 25 u, melted the middle of the stack at 5000 K, held it at 3200 K for 4.5 ps, cooled it to 1400 K in 9 ps and then to 100 K, and relaxed it. r²SCAN in our DFT code at 500 eV (PAW, Γ point, dipole correction) then relaxed it for up to 12 steps, towards 0.12 eV/Å. Atoms tagged 0 stayed where the potentials put them, and those tagged 2 moved as one body. The undoped stacks' and crystalline oxides' values were calculated beforehand in our DFT code, with the same PAW files. A threshold shift is the vacuum step of a blank, which is the same stack with a layer of HfO₂, less this stack's. The learned potential is poor for open 4f shells, so it melted Y in place of Ho, and only the DFT relaxation tells the two apart. There Ho is trivalent, with its 4f electrons held in the core, so their levels are left out of the gap. The blank's layer has as many cations as this one. What HSE06 adds to the blank is taken from a blank with eight. No cell was tested for whether bonds still join the silica to the hafnia.", "check_against_measurements": "At this dose the method failed its check. With La, Al and Y, mean shifts from the blank were 0.37 V off, where predicting no shift gives 0.29, though the three came out in the measured order. From the stack with no layer, which wasn't the check's zero, they were 0.20 V off. The measured values were interpolated or scaled from other doses, and the other elements and quantities are unchecked at this one. No measured shift was compared for Ho.", "limits": "There is no silicon channel, gate metal or fixed charge, and the layer was put at the interface by hand. The potentials have no explicit long-range electrostatics. PET-MAD's energies favour large dipoles more than r²SCAN's do, so it probably exaggerates differences between layers. The slab's free faces can set its gap. The melt's height is fixed by an assumed volume for each oxide, which the added thickness mostly repeats.", "note": "This is one small glass. Its step scatters from glass to glass by 0.6 to 1.2 V, depending on the layer, so only the mean of many is a prediction. A state's shares are as our DFT code divides it among the atoms, and another division would give other shares.", "caution": "Some of these results are doubtful; see the notes after them.", "zero_of_the_shifts": "The blank only adds HfO₂ to HfO₂, which should shift nothing, yet its vacuum step lies 0.41 ± 0.05 V from that of the stack with no layer, for an unknown cause. So the zero of these shifts is unsure by about that much, and those from the blank were mostly more negative than the measured ones.", "threshold_shift_of_all_cells_V": {"mean": -0.715, "standard_error": 0.075, "cells": 128, "mean_from_the_stack_with_no_layer": -0.305}, "r2SCAN": {"vacuum_step_hafnia_less_silica_eV": -0.588, "slab_gap_eV": 4.144, "highest_filled_state_shares": {"O": 0.95, "Si": 0.0, "Hf": 0.05, "Ho": 0.0}, "lowest_empty_state_shares": {"O": 0.58, "Si": 0.06, "Hf": 0.03, "Ho": 0.32}, "threshold_shift_V": -1.129, "largest_force_left_eV_per_angstrom": 0.074, "dopants": {"Ho": {"effective_coordination_number": 5.27, "oxygen_bond_angstrom": 2.263, "share_of_its_oxygens_on_Si": 0.57, "share_of_its_oxygens_on_Hf": 0.4}}, "Si_O_Si_bridges": 38, "oxygens_on_one_Si": 20, "O_O_bonds": 0}, "structure_from_the_learned_potentials": {"cell_angstrom": [10.5, 10.5, 30.0], "elements": "O O Si O O O O O O Si Si Si Si O O Si O Si O O O Si Si O O Si O O Si O O O O Si O Si Si O O Si O O O O O O O O Si O O O Si O O O O Si Si Si Si O Si Si O O O O O Si O O Hf O O Hf O Hf Hf O O O Hf Hf O O Hf O Hf O Hf O O O Hf O Hf O O O O O Hf O O O O O O O O O O O O O O O O Hf O O Hf Hf O O O Hf O O Hf Hf O O O Hf O O Hf Hf O Hf Hf Hf Ho Ho O O Ho O O O O Ho O O O O Ho O Ho Ho Ho O O O Ho O O O O Ho Ho Ho", "tags": "110010010100100011101110111010101001111001101001011001010110000100111010212121212121211122222212111112212222111211112111111211222211222212212122111111111111111111111111111111", "positions_angstrom": [[4.601, 3.378, 15.707], [4.249, 8.522, 9.828], [0.344, 5.976, 6.084], [9.718, 9.804, 5.272], [3.736, 3.811, 10.394], [4.152, 6.838, 7.77], [7.251, 0.693, 5.156], [4.48, 5.797, 14.664], [0.529, 8.757, 7.391], [6.502, 0.931, 10.753], [0.458, 9.596, 8.763], [3.5, 6.407, 6.343], [7.385, 9.05, 15.154], [6.832, 5.11, 6.634], [0.654, 3.058, 7.815], [5.507, 4.121, 6.502], [7.024, 10.398, 9.63], [0.139, 8.338, 11.388], [7.99, 5.664, 9.029], [6.113, 8.684, 7.776], [1.558, 2.042, 10.323], [5.12, 3.441, 9.627], [7.499, 5.323, 10.533], [4.323, 5.068, 5.886], [7.781, 1.702, 11.513], [4.434, 10.273, 12.719], [6.28, 4.28, 10.348], [5.189, 3.599, 8.01], [0.542, 2.078, 9.11], [5.562, 2.706, 5.63], [7.267, 8.678, 16.739], [8.28, 10.356, 7.36], [8.606, 1.994, 15.067], [6.818, 10.139, 8.043], [4.544, 0.043, 5.24], [3.733, 4.332, 14.672], [3.26, 4.61, 11.75], [3.804, 3.722, 13.11], [10.064, 8.969, 9.959], [5.759, 1.071, 5.793], [3.595, 9.379, 7.39], [9.039, 9.28, 15.05], [5.45, 1.907, 10.047], [9.48, 6.137, 7.013], [3.67, 5.807, 17.366], [8.721, 3.647, 7.364], [3.735, 7.748, 5.381], [1.818, 8.228, 11.477], [0.486, 8.895, 5.756], [9.539, 2.377, 9.726], [10.136, 6.85, 11.652], [1.92, 6.02, 6.561], [4.563, 8.34, 8.194], [9.146, 4.429, 15.79], [1.916, 9.595, 5.312], [8.654, 4.357, 11.327], [0.292, 7.362, 5.187], [2.872, 9.091, 10.557], [8.577, 2.984, 16.337], [8.717, 0.44, 5.888], [3.476, 9.358, 5.762], [0.119, 4.393, 5.605], [10.071, 3.192, 6.599], [9.026, 2.76, 11.18], [9.642, 1.796, 5.886], [0.574, 0.648, 8.387], [3.263, 10.388, 11.523], [10.238, 9.39, 12.566], [5.844, 0.14, 11.977], [8.234, 5.179, 7.501], [7.087, 6.49, 11.504], [5.866, 0.78, 7.39], [6.747, 5.792, 23.317], [8.687, 0.094, 19.028], [4.998, 6.906, 23.026], [6.762, 6.746, 19.467], [6.746, 4.419, 24.789], [5.112, 3.893, 20.781], [1.5, 3.128, 24.417], [1.42, 5.582, 19.067], [3.249, 4.419, 24.788], [5.188, 5.268, 19.321], [8.498, 8.379, 24.413], [3.231, 1.581, 19.378], [1.501, 9.634, 22.83], [0.756, 10.096, 16.569], [8.433, 4.182, 20.816], [10.147, 3.129, 20.769], [3.247, 5.792, 23.315], [3.247, 9.669, 24.789], [10.248, 0.546, 23.313], [10.248, 4.422, 24.79], [3.248, 1.978, 24.844], [6.748, 7.228, 24.842], [2.651, 9.62, 17.413], [1.499, 4.383, 22.833], [10.157, 6.684, 19.45], [8.505, 5.412, 19.198], [4.474, 8.773, 13.228], [3.813, 6.074, 11.779], [6.556, 5.97, 17.192], [8.496, 4.384, 22.834], [8.498, 3.128, 24.417], [10.117, 7.102, 17.354], [10.248, 1.98, 24.841], [3.247, 7.228, 24.84], [4.998, 1.657, 23.027], [10.248, 7.231, 24.841], [5.039, 7.777, 18.833], [3.187, 5.493, 21.086], [0.103, 6.645, 14.644], [8.496, 9.633, 22.829], [4.746, 2.842, 18.759], [10.239, 0.225, 21.218], [6.704, 0.172, 21.16], [6.875, 3.009, 20.636], [8.497, 6.908, 23.026], [4.254, 10.339, 18.928], [6.792, 5.57, 21.209], [3.37, 6.664, 19.412], [10.437, 8.27, 20.614], [6.645, 8.218, 20.833], [1.635, 9.364, 20.719], [6.748, 0.543, 23.316], [1.618, 2.812, 19.046], [1.576, 0.156, 19.13], [10.247, 9.672, 24.783], [1.499, 8.378, 24.413], [4.998, 9.63, 22.832], [1.499, 1.66, 23.026], [8.376, 9.519, 20.709], [1.522, 4.145, 20.642], [4.999, 4.381, 22.831], [6.749, 1.978, 24.843], [6.748, 9.669, 24.788], [4.998, 8.376, 24.415], [3.301, 2.953, 20.942], [8.498, 1.659, 23.025], [3.248, 0.543, 23.317], [5.397, 4.235, 17.45], [1.498, 6.908, 23.024], [4.994, 9.47, 20.627], [10.247, 5.794, 23.317], [4.999, 3.127, 24.415], [5.438, 6.919, 12.837], [10.295, 1.523, 19.399], [4.403, 9.53, 16.357], [2.959, 1.206, 16.982], [1.086, 1.824, 16.082], [2.157, 4.252, 15.177], [10.291, 5.577, 21.181], [3.93, 0.9, 13.772], [6.923, 7.583, 14.553], [10.424, 5.248, 12.918], [7.082, 3.143, 16.993], [6.715, 10.406, 14.649], [2.049, 8.122, 18.732], [0.84, 0.91, 14.117], [4.946, 7.422, 16.372], [2.355, 8.005, 15.966], [4.955, 0.984, 15.726], [1.924, 1.93, 12.377], [1.539, 6.084, 16.524], [3.259, 0.323, 21.184], [1.971, 9.496, 9.34], [3.351, 8.195, 20.9], [9.076, 0.702, 13.52], [1.674, 4.334, 12.014], [9.755, 2.354, 17.32], [8.442, 7.973, 19.155], [10.053, 2.505, 12.4], [8.466, 6.394, 16.054], [0.756, 8.846, 14.585], [9.263, 9.294, 17.468]]}, "structure_after_r2SCAN": {"cell_angstrom": [10.5, 10.5, 30.0], "elements": "O O Si O O O O O O Si Si Si Si O O Si O Si O O O Si Si O O Si O O Si O O O O Si O Si Si O O Si O O O O O O O O Si O O O Si O O O O Si Si Si Si O Si Si O O O O O Si O O Hf O O Hf O Hf Hf O O O Hf Hf O O Hf O Hf O Hf O O O Hf O Hf O O O O O Hf O O O O O O O O O O O O O O O O Hf O O Hf Hf O O O Hf O O Hf Hf O O O Hf O O Hf Hf O Hf Hf Hf Ho Ho O O Ho O O O O Ho O O O O Ho O Ho Ho Ho O O O Ho O O O O Ho Ho Ho", "tags": "110010010100100011101110111010101001111001101001011001010110000100111010212121212121211122222212111112212222111211112111111211222211222212212122111111111111111111111111111111", "positions_angstrom": [[4.92, 3.447, 15.426], [4.251, 8.533, 9.824], [0.344, 5.976, 6.084], [9.718, 9.804, 5.272], [3.726, 3.824, 10.288], [4.152, 6.838, 7.77], [7.251, 0.693, 5.156], [4.675, 5.851, 14.421], [0.529, 8.757, 7.391], [6.569, 0.937, 10.741], [0.458, 9.596, 8.763], [3.5, 6.407, 6.343], [7.625, 9.138, 14.947], [6.832, 5.11, 6.634], [0.654, 3.058, 7.815], [5.507, 4.121, 6.502], [7.077, 10.415, 9.609], [0.114, 8.283, 11.327], [8.002, 5.669, 9.014], [6.113, 8.684, 7.776], [1.612, 2.052, 10.262], [5.15, 3.458, 9.617], [7.517, 5.349, 10.52], [4.323, 5.068, 5.886], [7.84, 1.696, 11.514], [4.485, 10.307, 12.637], [6.256, 4.352, 10.349], [5.189, 3.599, 8.01], [0.554, 2.078, 9.1], [5.562, 2.706, 5.63], [7.496, 8.81, 16.533], [8.28, 10.356, 7.36], [9.355, 1.834, 15.13], [6.818, 10.139, 8.043], [4.544, 0.043, 5.24], [3.962, 4.371, 14.467], [3.312, 4.677, 11.625], [3.96, 3.768, 12.91], [10.052, 8.904, 9.896], [5.759, 1.071, 5.793], [3.595, 9.379, 7.39], [9.297, 9.165, 14.853], [5.519, 1.944, 10.074], [9.48, 6.137, 7.013], [4.042, 5.92, 17.05], [8.721, 3.647, 7.364], [3.735, 7.748, 5.381], [1.811, 8.282, 11.521], [0.486, 8.895, 5.756], [9.56, 2.384, 9.718], [10.16, 6.784, 11.579], [1.92, 6.02, 6.561], [4.563, 8.34, 8.194], [9.297, 4.49, 15.078], [1.916, 9.595, 5.312], [8.646, 4.367, 11.299], [0.292, 7.362, 5.187], [2.872, 9.103, 10.562], [9.002, 3.145, 16.029], [8.717, 0.44, 5.888], [3.476, 9.358, 5.762], [0.119, 4.393, 5.605], [10.071, 3.192, 6.599], [9.054, 2.789, 11.169], [9.642, 1.796, 5.886], [0.574, 0.648, 8.387], [3.296, 10.442, 11.462], [10.195, 9.376, 12.442], [5.906, 0.063, 11.894], [8.234, 5.179, 7.501], [7.149, 6.562, 11.444], [5.866, 0.78, 7.39], [7.161, 5.872, 22.939], [9.1, 0.219, 18.644], [5.412, 6.985, 22.648], [7.167, 6.833, 19.111], [7.159, 4.498, 24.412], [5.537, 3.975, 20.419], [1.913, 3.208, 24.04], [1.815, 5.677, 18.7], [3.662, 4.499, 24.41], [5.596, 5.349, 18.957], [8.912, 8.458, 24.035], [3.632, 1.674, 19.031], [1.914, 9.713, 22.453], [1.0, 10.184, 16.275], [8.847, 4.263, 20.441], [10.554, 3.203, 20.418], [3.66, 5.872, 22.937], [3.661, 9.748, 24.411], [10.662, 0.625, 22.935], [10.662, 4.501, 24.412], [3.662, 2.058, 24.466], [7.162, 7.308, 24.464], [2.941, 9.708, 17.061], [1.913, 4.462, 22.456], [10.554, 6.775, 19.111], [8.898, 5.518, 18.844], [4.438, 8.811, 13.146], [3.857, 6.143, 11.616], [6.97, 6.062, 16.838], [8.91, 4.463, 22.457], [8.912, 3.208, 24.039], [10.441, 7.135, 17.012], [10.662, 2.06, 24.464], [3.661, 7.307, 24.462], [5.412, 1.736, 22.649], [10.662, 7.311, 24.463], [5.428, 7.857, 18.476], [3.595, 5.577, 20.719], [0.415, 6.689, 14.409], [8.91, 9.712, 22.451], [5.152, 2.906, 18.36], [10.641, 0.327, 20.83], [7.11, 0.268, 20.776], [7.292, 3.096, 20.233], [8.911, 6.987, 22.648], [4.659, 10.449, 18.539], [7.196, 5.646, 20.837], [3.76, 6.754, 19.069], [10.847, 8.349, 20.28], [7.036, 8.31, 20.459], [2.025, 9.457, 20.355], [7.161, 0.622, 22.939], [2.029, 2.896, 18.726], [1.96, 0.257, 18.777], [10.661, 9.751, 24.405], [1.913, 8.458, 24.036], [5.411, 9.71, 22.454], [1.913, 1.739, 22.648], [8.775, 9.642, 20.339], [1.927, 4.227, 20.278], [5.413, 4.46, 22.454], [7.162, 2.058, 24.465], [7.162, 9.749, 24.41], [5.412, 8.456, 24.038], [3.731, 3.043, 20.586], [8.911, 1.739, 22.648], [3.661, 0.622, 22.94], [5.793, 4.337, 17.098], [1.911, 6.988, 22.647], [5.391, 9.557, 20.236], [10.661, 5.873, 22.94], [5.413, 3.207, 24.037], [5.47, 7.018, 12.675], [10.702, 1.636, 19.03], [4.71, 9.602, 16.036], [3.227, 1.276, 16.607], [1.272, 1.858, 15.76], [2.411, 4.259, 15.018], [10.697, 5.651, 20.811], [4.126, 1.006, 13.651], [7.046, 7.72, 14.342], [10.498, 5.175, 12.88], [7.471, 3.237, 16.585], [7.129, 10.572, 14.422], [2.406, 8.214, 18.405], [1.108, 0.844, 13.804], [5.324, 7.528, 16.129], [2.606, 8.113, 15.668], [5.216, 1.092, 15.554], [2.138, 2.001, 12.253], [1.899, 6.175, 16.247], [3.669, 0.41, 20.807], [1.966, 9.477, 9.343], [3.756, 8.292, 20.532], [9.278, 0.682, 13.378], [1.752, 4.357, 11.955], [10.213, 2.932, 17.13], [8.853, 8.08, 18.839], [10.108, 2.573, 12.366], [8.836, 6.514, 15.648], [1.047, 8.892, 14.291], [9.572, 9.33, 17.15]]}, "notes_on_the_results": {"known_limit": "Where our DFT code holds a lanthanide's 4f shell in the core, it uses pslibrary's PAW files with an added f projector. That projector was set by agreement with VASP, so a repeat in VASP isn't wholly independent. "}, "run_times": ["melt and quench of 2 cells with the learned potential PET-MAD, 64 runs (174 atoms): 2,765 to 5,926 s each on 4 vCPUs (AMD EPYC, Intel Xeon).", "r²SCAN relaxation in our DFT code, 128 runs (174 atoms): 174 to 1,104 s each on 16 vCPUs (AMD EPYC, Intel Xeon).", "HSE06 single point in our DFT code, 4 runs (174 atoms): 585 to 1,023 s each on 16 vCPUs (AMD EPYC, Intel Xeon)."]}